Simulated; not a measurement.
{"material": "amorphous Al₀.₈Ga₀.₂O₁.₅ on Si", "family": "amorphous insulators on silicon, germanium and other cubic channels", "design": {"channel": "Si", "host": "Al", "guest": "Ga", "share": 0.2, "nitrogen": 0}, "what": "one periodic stack of amorphous Al₀.₈Ga₀.₂O₁.₅ and Si(001), with two interfaces", "formula": "Al43Ga11O97Si88", "method": "A stack is periodic, with two abrupt interfaces on Si(001), and has no native oxide, interlayer, hydrogen or fixed charge. The insulator has just enough extra anions to take the electrons of the faces' cut bonds. The insulator was melted and quenched between the faces by the learned potential PET-MAD, with every mass set to 25 u, under restraints that keep the channel whole, its back bonds free of anions, the anions apart and the film unpolarised. Then r²SCAN relaxed it for up to about eight steps at one k-point, with the channel's inner planes held, and lined up the two sides by the potentials at their atoms. The insulator's edges are medians over 6 cells of the glass alone, which PET-MAD quenched and r²SCAN relaxed. They are from PBE0 with 1/ε∞ of exact exchange, in one snapshot of PET-MAD's zero-point and 300 K vibrations. The channel's edges are HSE06's at r²SCAN's lattice, with the valence edge raised as spin–orbit coupling raises r²SCAN's. The code is our DFT code, but for the channel's lattice and spin–orbit shift and the glass's ε∞, which are VASP's.", "check_against_measurements": {"summary": "This method failed its check, against internal photoemission from one group on 12 channels and photoemission from seven groups on silicon. Between channels, a change in the insulator's conduction edge over the channel's valence edge was 0.68 eV off (root mean square), where 0.5 was allowed and predicting no change gives 0.70. A change of insulator was 0.69 eV off for electrons, against 0.64, and 0.87 for holes, against 0.92. Without silica, both were about twice as far off as predicting no change. Against internal photoemission, the conduction edges of insulators other than silica lay 0.5 eV too low on silicon, on average, and 0.5 eV too high on germanium. Barriers for holes were 0.7 eV too high on average, and Al₂O₃'s and HfO₂'s on silicon 0.9 to 2.3 eV too high. Nine of the alloy channels weren't compared, SiGe among them. The channel's gap, which the barrier for electrons subtracts, is unchecked, as are the density, the permittivity and the bonds.", "properties": {}}, "caveats": ["The potential feels no long-range field, and it sets where the ions near the interface end up, and so the interface's dipole. Melting eight pairs again in r²SCAN moved their mean barriers by up to 0.7 eV, and the standard errors leave that out.", "A stack has a gap if r²SCAN gives it over 0.3 eV at its one k-point. The others are averaged in, and the mean is unsound if they are the majority.", "By our own rule, a cell is partly crystallised if its cations' strongest Bragg peak is over half a perfect crystal's. Glassy ones have 0.15 to 0.4 of it, and some lie between.", "The hybrid's gaps of these glasses can miss those of real films by about 2 eV either way. Silica's is 9.9 eV against a measured 8.9 (Afanas'ev and Stesmans, 2000)."], "why_null": "On silicon, melts by this potential put the conduction edges of Al₂O₃, AlN and ZrO₂ 0.9 to 1.7 eV below those from internal photoemission, so such melts' barriers are left null where the cations are mostly Al or mostly Zr.", "against_photoemission": "This very pair wasn't compared. In the check's Al₂O₃ on Si, the insulator's conduction edge over the channel's valence edge is 1.37 eV below the median of 4 series of measurements (whose values span 0.6 eV), and the barrier for holes is 1.87 eV above the median of 6 series of measurements (whose values span 1.0 eV). This design may miss by another amount.", "this_stack": {"electron_barrier_ev": null, "hole_barrier_ev": null, "r2scan_gap_at_one_k_point_ev": 0.293}, "mean_of_all_stacks": {"electron_barrier_ev": null, "hole_barrier_ev": null, "percent_with_a_gap": 70.0}, "partly_crystallised": false, "strongest_bragg_peak_of_the_cations": 0.286, "mean_atom_of_the_channel_faces": {"bonds_to_insulator_anions": 2.062, "bonds_to_insulator_cations": 0.062, "bonds_along_the_face": 0.0, "share_with_under_four_bonds": 0.0}, "largest_force_left_ev_angstrom": 0.051, "quench_ps": 14.4, "structure_from_learned_potential": {"lattice_angstrom": [[10.88, 0.0, 0.0], [0.0, 10.88, 0.0], [0.0, 0.0, 31.505]], "sites_fractional": [["Si", 0.9827, 0.972, 0.4337], ["Si", 0.2827, 0.264, 0.4331], ["Si", 0.9795, 0.4924, 0.4329], ["Si", 0.2755, 0.7598, 0.4337], ["Si", 0.4767, 0.9785, 0.4306], ["Si", 0.7857, 0.2698, 0.4328], ["Si", 0.4832, 0.4755, 0.4261], ["Si", 0.7672, 0.7665, 0.4328], ["Si", 0.1267, 0.3745, 0.3935], ["Si", 0.3762, 0.1222, 0.3871], ["Si", 0.1266, 0.8663, 0.391], ["Si", 0.3751, 0.6217, 0.3869], ["Si", 0.6316, 0.3655, 0.3888], ["Si", 0.8848, 0.1232, 0.39], ["Si", 0.6264, 0.8749, 0.3901], ["Si", 0.8708, 0.6247, 0.3879], ["Si", 0.0054, 0.2508, 0.3468], ["Si", 0.2453, 0.9971, 0.3462], ["Si", 0.0, 0.7483, 0.3458], ["Si", 0.2463, 0.4977, 0.3461], ["Si", 0.5023, 0.248, 0.345], ["Si", 0.751, 0.0029, 0.3468], ["Si", 0.5017, 0.7504, 0.3457], ["Si", 0.7476, 0.4984, 0.3453], ["Si", 0.125, 0.125, 0.3022], ["Si", 0.375, 0.375, 0.3022], ["Si", 0.125, 0.625, 0.3022], ["Si", 0.375, 0.875, 0.3022], ["Si", 0.625, 0.125, 0.3022], ["Si", 0.875, 0.375, 0.3022], ["Si", 0.625, 0.625, 0.3022], ["Si", 0.875, 0.875, 0.3022], ["Si", 0.0, 0.0, 0.259], ["Si", 0.25, 0.25, 0.259], ["Si", 0.0, 0.5, 0.259], ["Si", 0.25, 0.75, 0.259], ["Si", 0.5, 0.0, 0.259], ["Si", 0.75, 0.25, 0.259], ["Si", 0.5, 0.5, 0.259], ["Si", 0.75, 0.75, 0.259], ["Si", 0.125, 0.375, 0.2158], ["Si", 0.375, 0.125, 0.2158], ["Si", 0.125, 0.875, 0.2158], ["Si", 0.375, 0.625, 0.2158], ["Si", 0.625, 0.375, 0.2158], ["Si", 0.875, 0.125, 0.2158], ["Si", 0.625, 0.875, 0.2158], ["Si", 0.875, 0.625, 0.2158], ["Si", 0.0, 0.25, 0.1727], ["Si", 0.25, 0.0, 0.1727], ["Si", 0.0, 0.75, 0.1727], ["Si", 0.25, 0.5, 0.1727], ["Si", 0.5, 0.25, 0.1727], ["Si", 0.75, 0.0, 0.1727], ["Si", 0.5, 0.75, 0.1727], ["Si", 0.75, 0.5, 0.1727], ["Si", 0.125, 0.125, 0.1295], ["Si", 0.375, 0.375, 0.1295], ["Si", 0.125, 0.625, 0.1295], ["Si", 0.375, 0.875, 0.1295], ["Si", 0.625, 0.125, 0.1295], ["Si", 0.875, 0.375, 0.1295], ["Si", 0.625, 0.625, 0.1295], ["Si", 0.875, 0.875, 0.1295], ["Si", 0.9999, 0.9993, 0.0871], ["Si", 0.2451, 0.2593, 0.0868], ["Si", 0.9959, 0.5055, 0.0831], ["Si", 0.2523, 0.7506, 0.085], ["Si", 0.5002, 0.0008, 0.0864], ["Si", 0.75, 0.2533, 0.0855], ["Si", 0.4975, 0.5042, 0.0833], ["Si", 0.7559, 0.7475, 0.084], ["Si", 0.1302, 0.3892, 0.0403], ["Si", 0.3735, 0.1334, 0.0475], ["Si", 0.1321, 0.884, 0.0438], ["Si", 0.372, 0.6326, 0.0371], ["Si", 0.6341, 0.3845, 0.0412], ["Si", 0.8785, 0.1262, 0.044], ["Si", 0.6315, 0.8804, 0.0431], ["Si", 0.8845, 0.6347, 0.0342], ["Si", 0.0211, 0.2381, 0.0038], ["Si", 0.2328, 0.0366, 0.0024], ["Si", 0.0323, 0.7657, 0.9924], ["Si", 0.2248, 0.5346, 0.9895], ["Si", 0.5093, 0.2439, 0.006], ["Si", 0.7818, 0.9779, 0.0004], ["Si", 0.5209, 0.7509, 0.9981], ["Si", 0.7247, 0.5346, 0.9914], ["Al", 0.3889, 0.3881, 0.9246], ["Al", 0.9254, 0.9417, 0.9309], ["O", 0.8423, 0.8731, 0.5387], ["O", 0.4843, 0.9517, 0.7586], ["O", 0.7355, 0.5142, 0.9403], ["O", 0.8678, 0.2667, 0.8693], ["O", 0.6605, 0.3066, 0.7416], ["Al", 0.8949, 0.956, 0.7582], ["Ga", 0.7371, 0.9526, 0.5787], ["O", 0.0261, 0.5634, 0.4744], ["O", 0.9785, 0.0815, 0.9067], ["O", 0.9499, 0.9854, 0.7052], ["Al", 0.6349, 0.9015, 0.7484], ["O", 0.9505, 0.2912, 0.962], ["O", 0.6515, 0.9142, 0.6899], ["Al", 0.5378, 0.7327, 0.8247], ["Al", 0.4882, 0.8498, 0.8992], ["O", 0.227, 0.2933, 0.6829], ["O", 0.4666, 0.4405, 0.7849], ["Al", 0.3394, 0.522, 0.7966], ["Al", 0.7029, 0.2989, 0.6111], ["Al", 0.2817, 0.7676, 0.645], ["O", 0.3592, 0.2569, 0.889], ["O", 0.8841, 0.6039, 0.5476], ["O", 0.2099, 0.0487, 0.7152], ["Al", 0.9255, 0.0952, 0.6078], ["Al", 0.9954, 0.9203, 0.5288], ["O", 0.5767, 0.0358, 0.6097], ["O", 0.8962, 0.8812, 0.9838], ["O", 0.592, 0.704, 0.8766], ["O", 0.8425, 0.9582, 0.6289], ["Al", 0.979, 0.736, 0.8589], ["Al", 0.3384, 0.9387, 0.727], ["Al", 0.188, 0.0179, 0.5963], ["O", 0.6187, 0.2068, 0.8266], ["O", 0.367, 0.4615, 0.5371], ["O", 0.6896, 0.3261, 0.5562], ["O", 0.8502, 0.2564, 0.7819], ["Al", 0.1909, 0.2765, 0.6256], ["O", 0.04, 0.0204, 0.5711], ["Al", 0.4995, 0.3545, 0.7408], ["O", 0.1773, 0.9052, 0.64], ["Ga", 0.2678, 0.7818, 0.5358], ["O", 0.2513, 0.5392, 0.7486], ["O", 0.0825, 0.7815, 0.5335], ["Al", 0.6316, 0.5539, 0.8989], ["Al", 0.7852, 0.6919, 0.7718], ["O", 0.9116, 0.3535, 0.5428], ["O", 0.4961, 0.0319, 0.4787], ["O", 0.8294, 0.2167, 0.634], ["O", 0.4411, 0.7207, 0.5372], ["O", 0.7646, 0.011, 0.9464], ["O", 0.2163, 0.6105, 0.6707], ["Al", 0.6254, 0.0924, 0.9364], ["Al", 0.0978, 0.0085, 0.6781], ["O", 0.5053, 0.814, 0.9524], ["O", 0.7802, 0.4448, 0.6186], ["Al", 0.8079, 0.3862, 0.7463], ["Ga", 0.7564, 0.7198, 0.5344], ["O", 0.2873, 0.9781, 0.959], ["O", 0.1062, 0.3157, 0.8868], ["O", 0.1317, 0.7589, 0.8376], ["Al", 0.7831, 0.4746, 0.5607], ["O", 0.2827, 0.9602, 0.5488], ["O", 0.074, 0.1554, 0.8282], ["O", 0.1801, 0.2805, 0.5621], ["O", 0.253, 0.7133, 0.4817], ["O", 0.6546, 0.5733, 0.5473], ["O", 0.4242, 0.1971, 0.5457], ["O", 0.9996, 0.9453, 0.7995], ["O", 0.3804, 0.375, 0.443], ["Ga", 0.7035, 0.312, 0.8666], ["O", 0.8789, 0.3842, 0.4442], ["O", 0.7979, 0.5298, 0.7728], ["Al", 0.0266, 0.0129, 0.8559], ["Al", 0.491, 0.163, 0.8693], ["Al", 0.5236, 0.9482, 0.6541], ["O", 0.4339, 0.3162, 0.9706], ["Al", 0.4009, 0.9707, 0.8076], ["O", 0.2642, 0.4817, 0.9428], ["O", 0.5208, 0.0189, 0.9016], ["O", 0.3754, 0.11, 0.8315], ["O", 0.6633, 0.7987, 0.5818], ["Al", 0.4605, 0.433, 0.637], ["O", 0.3203, 0.7902, 0.8954], ["O", 0.7287, 0.4792, 0.8563], ["O", 0.4417, 0.8208, 0.6335], ["O", 0.2704, 0.9125, 0.7814], ["O", 0.9962, 0.4273, 0.8185], ["O", 0.614, 0.228, 0.9052], ["O", 0.1274, 0.6468, 0.9803], ["Al", 0.7006, 0.1854, 0.7794], ["Ga", 0.5024, 0.5652, 0.5201], ["O", 0.0697, 0.8418, 0.9415], ["O", 0.0498, 0.3686, 0.621], ["O", 0.1312, 0.5254, 0.5556], ["Ga", 0.4615, 0.1591, 0.6008], ["O", 0.4646, 0.5688, 0.6085], ["O", 0.2741, 0.2099, 0.4839], ["O", 0.1822, 0.9988, 0.8756], ["Al", 0.0964, 0.4643, 0.8639], ["O", 0.2964, 0.1388, 0.6187], ["Al", 0.0342, 0.6269, 0.5252], ["O", 0.4487, 0.442, 0.6929], ["O", 0.2621, 0.7025, 0.5917], ["O", 0.8705, 0.6967, 0.819], ["Al", 0.7984, 0.2349, 0.5292], ["O", 0.8116, 0.1052, 0.563], ["O", 0.4968, 0.4741, 0.8975], ["O", 0.9847, 0.5812, 0.876], ["O", 0.7555, 0.2071, 0.4779], ["O", 0.5445, 0.2948, 0.6266], ["O", 0.5448, 0.5352, 0.467], ["O", 0.5951, 0.1314, 0.9879], ["O", 0.9072, 0.3999, 0.7054], ["O", 0.4159, 0.0288, 0.6838], ["O", 0.3023, 0.4109, 0.6198], ["Al", 0.1277, 0.8449, 0.7892], ["Ga", 0.5133, 0.7246, 0.591], ["Al", 0.3204, 0.1643, 0.6994], ["Al", 0.8147, 0.9133, 0.6808], ["O", 0.635, 0.7553, 0.7794], ["Al", 0.2138, 0.8972, 0.9199], ["Ga", 0.2731, 0.457, 0.6939], ["O", 0.1245, 0.1357, 0.9871], ["O", 0.2358, 0.5276, 0.8444], ["O", 0.4163, 0.2221, 0.7369], ["O", 0.8178, 0.8195, 0.7358], ["Al", 0.0558, 0.3846, 0.5647], ["Al", 0.9764, 0.2424, 0.9117], ["O", 0.7423, 0.0261, 0.7658], ["Al", 0.868, 0.5306, 0.8306], ["Ga", 0.9067, 0.3677, 0.651], ["O", 0.7182, 0.7227, 0.478], ["O", 0.3895, 0.6704, 0.8149], ["Ga", 0.2293, 0.1705, 0.8634], ["O", 0.8745, 0.8694, 0.4392], ["O", 0.615, 0.6363, 0.9919], ["O", 0.9318, 0.8805, 0.877], ["Ga", 0.366, 0.0678, 0.5113], ["O", 0.0883, 0.7551, 0.7465], ["O", 0.4871, 0.8777, 0.8405], ["O", 0.3088, 0.7953, 0.7038], ["Al", 0.2065, 0.6785, 0.7222], ["Al", 0.2877, 0.54, 0.5823], ["O", 0.3698, 0.8761, 0.4383], ["Al", 0.2732, 0.6884, 0.8552], ["O", 0.0262, 0.002, 0.4817], ["Al", 0.9619, 0.2704, 0.8225], ["Al", 0.312, 0.3088, 0.53], ["O", 0.0703, 0.1236, 0.6388]]}, "structure_after_r2scan": {"lattice_angstrom": [[10.88, 0.0, 0.0], [0.0, 10.88, 0.0], [0.0, 0.0, 31.505]], "sites_fractional": [["Si", 0.9801, 0.9678, 0.434], ["Si", 0.2786, 0.2624, 0.4323], ["Si", 0.9748, 0.4869, 0.433], ["Si", 0.2717, 0.7592, 0.434], ["Si", 0.4718, 0.977, 0.4321], ["Si", 0.7813, 0.2661, 0.432], ["Si", 0.4817, 0.4701, 0.4265], ["Si", 0.7646, 0.7651, 0.4329], ["Si", 0.1236, 0.3731, 0.3936], ["Si", 0.3741, 0.1194, 0.3876], ["Si", 0.1243, 0.8644, 0.3914], ["Si", 0.3753, 0.6208, 0.3885], ["Si", 0.6295, 0.3634, 0.3886], ["Si", 0.8829, 0.1198, 0.3906], ["Si", 0.6236, 0.8749, 0.3915], ["Si", 0.8688, 0.6228, 0.3887], ["Si", 0.0031, 0.2487, 0.3467], ["Si", 0.2438, 0.9949, 0.346], ["Si", 0.998, 0.7465, 0.3458], ["Si", 0.2461, 0.4974, 0.3465], ["Si", 0.5001, 0.2462, 0.3449], ["Si", 0.7489, 0.0011, 0.3469], ["Si", 0.5005, 0.7498, 0.3461], ["Si", 0.7466, 0.4973, 0.3452], ["Si", 0.125, 0.125, 0.3022], ["Si", 0.375, 0.375, 0.3022], ["Si", 0.125, 0.625, 0.3022], ["Si", 0.375, 0.875, 0.3022], ["Si", 0.625, 0.125, 0.3022], ["Si", 0.875, 0.375, 0.3022], ["Si", 0.625, 0.625, 0.3022], ["Si", 0.875, 0.875, 0.3022], ["Si", 0.0, 0.0, 0.259], ["Si", 0.25, 0.25, 0.259], ["Si", 0.0, 0.5, 0.259], ["Si", 0.25, 0.75, 0.259], ["Si", 0.5, 0.0, 0.259], ["Si", 0.75, 0.25, 0.259], ["Si", 0.5, 0.5, 0.259], ["Si", 0.75, 0.75, 0.259], ["Si", 0.125, 0.375, 0.2158], ["Si", 0.375, 0.125, 0.2158], ["Si", 0.125, 0.875, 0.2158], ["Si", 0.375, 0.625, 0.2158], ["Si", 0.625, 0.375, 0.2158], ["Si", 0.875, 0.125, 0.2158], ["Si", 0.625, 0.875, 0.2158], ["Si", 0.875, 0.625, 0.2158], ["Si", 0.0, 0.25, 0.1727], ["Si", 0.25, 0.0, 0.1727], ["Si", 0.0, 0.75, 0.1727], ["Si", 0.25, 0.5, 0.1727], ["Si", 0.5, 0.25, 0.1727], ["Si", 0.75, 0.0, 0.1727], ["Si", 0.5, 0.75, 0.1727], ["Si", 0.75, 0.5, 0.1727], ["Si", 0.125, 0.125, 0.1295], ["Si", 0.375, 0.375, 0.1295], ["Si", 0.125, 0.625, 0.1295], ["Si", 0.375, 0.875, 0.1295], ["Si", 0.625, 0.125, 0.1295], ["Si", 0.875, 0.375, 0.1295], ["Si", 0.625, 0.625, 0.1295], ["Si", 0.875, 0.875, 0.1295], ["Si", 0.9991, 0.999, 0.0875], ["Si", 0.245, 0.2583, 0.087], ["Si", 0.9959, 0.5047, 0.0833], ["Si", 0.2519, 0.75, 0.0855], ["Si", 0.4993, 0.0009, 0.0869], ["Si", 0.749, 0.2533, 0.0859], ["Si", 0.4975, 0.5034, 0.0836], ["Si", 0.7552, 0.747, 0.0843], ["Si", 0.1287, 0.3869, 0.0405], ["Si", 0.3713, 0.1307, 0.0477], ["Si", 0.1307, 0.8827, 0.0445], ["Si", 0.3704, 0.6305, 0.0376], ["Si", 0.6325, 0.3827, 0.0412], ["Si", 0.8757, 0.1248, 0.0446], ["Si", 0.6282, 0.8785, 0.044], ["Si", 0.882, 0.6324, 0.0344], ["Si", 0.0188, 0.2352, 0.0049], ["Si", 0.2297, 0.0341, 0.0033], ["Si", 0.0305, 0.7609, 0.9948], ["Si", 0.2229, 0.5317, 0.9911], ["Si", 0.507, 0.2418, 0.0072], ["Si", 0.7794, 0.9744, 0.0023], ["Si", 0.5193, 0.7475, 0.9995], ["Si", 0.7226, 0.5314, 0.9928], ["Al", 0.3832, 0.3825, 0.9259], ["Al", 0.9191, 0.935, 0.9326], ["O", 0.8326, 0.8703, 0.5391], ["O", 0.4754, 0.9448, 0.7592], ["O", 0.7324, 0.5078, 0.9413], ["O", 0.8592, 0.2587, 0.8705], ["O", 0.6474, 0.3, 0.7432], ["Al", 0.8868, 0.9481, 0.7585], ["Ga", 0.7266, 0.9486, 0.5781], ["O", 0.0184, 0.5541, 0.4761], ["O", 0.9718, 0.0752, 0.9083], ["O", 0.9394, 0.9784, 0.7052], ["Al", 0.6254, 0.8945, 0.7488], ["O", 0.9458, 0.2875, 0.9632], ["O", 0.6419, 0.9035, 0.6902], ["Al", 0.5306, 0.7259, 0.8264], ["Al", 0.4806, 0.8446, 0.9008], ["O", 0.2098, 0.2912, 0.6837], ["O", 0.4451, 0.4204, 0.7852], ["Al", 0.3277, 0.5144, 0.7974], ["Al", 0.6924, 0.2929, 0.6105], ["Al", 0.2721, 0.7617, 0.6449], ["O", 0.3514, 0.2496, 0.8905], ["O", 0.8722, 0.6003, 0.5485], ["O", 0.2005, 0.0428, 0.7136], ["Al", 0.9127, 0.0906, 0.6077], ["Al", 0.9856, 0.9163, 0.5276], ["O", 0.5652, 0.0295, 0.6101], ["O", 0.8935, 0.8777, 0.9857], ["O", 0.5857, 0.6972, 0.878], ["O", 0.8303, 0.9535, 0.6293], ["Al", 0.9727, 0.7306, 0.8601], ["Al", 0.3291, 0.9348, 0.7268], ["Al", 0.173, 0.0135, 0.5965], ["O", 0.6112, 0.1988, 0.828], ["O", 0.3553, 0.4564, 0.5381], ["O", 0.6769, 0.3239, 0.556], ["O", 0.8392, 0.2518, 0.783], ["Al", 0.1783, 0.2765, 0.6263], ["O", 0.0259, 0.0154, 0.5712], ["Al", 0.4845, 0.3419, 0.74], ["O", 0.1665, 0.8999, 0.6398], ["Ga", 0.2555, 0.7783, 0.5355], ["O", 0.2414, 0.5357, 0.749], ["O", 0.071, 0.7769, 0.5341], ["Al", 0.6264, 0.5479, 0.9008], ["Al", 0.7788, 0.6854, 0.7727], ["O", 0.8988, 0.3485, 0.5439], ["O", 0.4907, 0.0326, 0.4807], ["O", 0.8186, 0.2124, 0.6349], ["O", 0.4287, 0.7135, 0.5378], ["O", 0.7587, 0.0027, 0.9478], ["O", 0.2054, 0.6059, 0.6713], ["Al", 0.6193, 0.0845, 0.9379], ["Al", 0.0868, 0.0016, 0.6777], ["O", 0.5001, 0.8111, 0.9537], ["O", 0.7672, 0.4402, 0.6188], ["Al", 0.7942, 0.3801, 0.7475], ["Ga", 0.7463, 0.7169, 0.5336], ["O", 0.2822, 0.9751, 0.9594], ["O", 0.0978, 0.3094, 0.8877], ["O", 0.1249, 0.7542, 0.8383], ["Al", 0.7694, 0.4722, 0.5609], ["O", 0.2713, 0.9587, 0.5503], ["O", 0.065, 0.149, 0.8294], ["O", 0.1697, 0.2755, 0.5639], ["O", 0.2437, 0.7092, 0.4818], ["O", 0.6405, 0.5732, 0.5493], ["O", 0.4076, 0.1901, 0.5479], ["O", 0.9897, 0.939, 0.8004], ["O", 0.3771, 0.3712, 0.4445], ["Ga", 0.695, 0.307, 0.8686], ["O", 0.8744, 0.3792, 0.4456], ["O", 0.7872, 0.5234, 0.7742], ["Al", 0.0185, 0.0072, 0.8576], ["Al", 0.4839, 0.1563, 0.8707], ["Al", 0.5149, 0.9369, 0.6536], ["O", 0.4304, 0.3119, 0.9714], ["Al", 0.3924, 0.9642, 0.8083], ["O", 0.2616, 0.4796, 0.9438], ["O", 0.515, 0.0122, 0.9023], ["O", 0.3679, 0.1034, 0.8326], ["O", 0.6529, 0.7958, 0.5819], ["Al", 0.449, 0.4273, 0.6373], ["O", 0.3129, 0.7833, 0.8967], ["O", 0.723, 0.473, 0.8574], ["O", 0.4337, 0.809, 0.6337], ["O", 0.261, 0.9097, 0.7816], ["O", 0.9874, 0.4205, 0.8201], ["O", 0.6068, 0.2201, 0.9064], ["O", 0.1244, 0.6432, 0.9811], ["Al", 0.6902, 0.1787, 0.7803], ["Ga", 0.4902, 0.5604, 0.5193], ["O", 0.0636, 0.8353, 0.9425], ["O", 0.0365, 0.3653, 0.6212], ["O", 0.1191, 0.5206, 0.5569], ["Ga", 0.4506, 0.1527, 0.6018], ["O", 0.4537, 0.5631, 0.6097], ["O", 0.2644, 0.2071, 0.4841], ["O", 0.1748, 0.9924, 0.8767], ["Al", 0.0878, 0.458, 0.8656], ["O", 0.2882, 0.1386, 0.6247], ["Al", 0.0231, 0.6221, 0.5255], ["O", 0.4371, 0.4364, 0.6932], ["O", 0.2504, 0.6976, 0.592], ["O", 0.8649, 0.6906, 0.8197], ["Al", 0.7852, 0.2322, 0.5284], ["O", 0.7962, 0.1043, 0.5641], ["O", 0.4945, 0.4629, 0.8979], ["O", 0.9773, 0.5761, 0.8771], ["O", 0.746, 0.2038, 0.4773], ["O", 0.534, 0.2891, 0.6268], ["O", 0.5456, 0.5218, 0.4689], ["O", 0.5922, 0.1287, 0.9888], ["O", 0.8881, 0.3982, 0.7054], ["O", 0.4072, 0.0148, 0.6831], ["O", 0.2904, 0.408, 0.6209], ["Al", 0.1192, 0.8405, 0.79], ["Ga", 0.5064, 0.7149, 0.5903], ["Al", 0.3089, 0.1548, 0.6928], ["Al", 0.8041, 0.9074, 0.681], ["O", 0.629, 0.7508, 0.781], ["Al", 0.2074, 0.8914, 0.9216], ["Ga", 0.261, 0.4524, 0.6941], ["O", 0.122, 0.1335, 0.9877], ["O", 0.2257, 0.5221, 0.8451], ["O", 0.4056, 0.2102, 0.731], ["O", 0.81, 0.8118, 0.7359], ["Al", 0.0436, 0.3796, 0.5647], ["Al", 0.9688, 0.2359, 0.9133], ["O", 0.7337, 0.0197, 0.7659], ["Al", 0.8612, 0.5251, 0.8319], ["Ga", 0.8936, 0.3646, 0.6511], ["O", 0.7094, 0.7194, 0.4777], ["O", 0.3831, 0.661, 0.816], ["Ga", 0.223, 0.1625, 0.8648], ["O", 0.8742, 0.864, 0.4437], ["O", 0.6129, 0.6337, 0.9909], ["O", 0.924, 0.8743, 0.8782], ["Ga", 0.3538, 0.0638, 0.5103], ["O", 0.0791, 0.7519, 0.7474], ["O", 0.4766, 0.8701, 0.8415], ["O", 0.2975, 0.7906, 0.7039], ["Al", 0.1959, 0.6743, 0.7226], ["Al", 0.2765, 0.5362, 0.5824], ["O", 0.3634, 0.8768, 0.4433], ["Al", 0.2661, 0.682, 0.8564], ["O", 0.0251, 0.0004, 0.4823], ["Al", 0.9524, 0.2637, 0.8237], ["Al", 0.3006, 0.3038, 0.53], ["O", 0.0594, 0.1167, 0.6383]]}, "definitions": "The barrier for holes is the channel's valence edge less the insulator's, and that for electrons is the insulator's conduction edge less the channel's. By our own rule, the glass's valence edge passes over one filled level for every 20 anions, which in oxides usually puts it 0.2 to 0.7 eV under the highest, and with nitrogen can put it further. Its conduction edge passes over up to as many empty levels that are spread over fewer than ten atoms.", "run_times": ["r²SCAN and HSE06 on the channel's crystal in our DFT code (8 atoms): 26 s on 16 vCPUs (Intel Xeon).", "melt, quench and vibrations of the glass with PET-MAD, 6 runs (125 atoms): 2,874 to 4,564 s each on 4 vCPUs (AMD EPYC).", "r²SCAN relaxation of the glass in our DFT code, 6 runs (125 atoms): 117 to 201 s each on 16 vCPUs (AMD EPYC).", "levels of the glass in our DFT code, once with HSE06 and twice with dielectric-dependent PBE0, 6 runs (125 atoms): 174 to 413 s each on 16 vCPUs (AMD EPYC, Intel Xeon).", "melt and quench of the insulator on the channel with PET-MAD, 10 runs (239 atoms): 828 to 1,160 s each on 16 vCPUs (AMD EPYC, Intel Xeon).", "r²SCAN relaxation of the stack in our DFT code, 10 runs (239 atoms): 98 to 275 s each on 16 vCPUs (AMD EPYC, Intel Xeon)."]}